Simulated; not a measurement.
{"formula": "CaMg2SbAs", "space_group": "P3m1", "property": "large polarons", "method": {"name": "r²SCAN+rVV10, by Fröhlich's model and Feynman's solution of it, from the band masses, the Born charges and the vibrations at Γ, with the response to a field in r²SCAN", "program": "dft", "known_error": "In our tests on six simple semiconductors and halides, the electrons' coupling lay within 20% of the value that follows from measurements in five (listed by Devreese, arXiv:cond-mat/0004497) and was half of it in CuCl (whose measured phonon we took from memory), and holes, edges of d or f bands and compounds of Pb, Bi or Po weren't tested."}, "notes": ["Spin–orbit coupling is left out. Where an edge is made of the levels of Sb or As, other than s levels, it can change that carrier's mass severalfold, and the other values change with the mass.", "Masses are in electron masses, at the polar phonons' energy from each band edge, and α is the Fröhlich coupling. The model leaves out short-range forces, which can trap a carrier whatever its α.", "The remaining notes are on the crystal's structure and ground state.", "The gap in r²SCAN+rVV10 is typically 20 to 30% too narrow, by our tests.", "With spin–orbit coupling a gap in r²SCAN+rVV10 is usually too narrow, so it needn't be nearer the real one than the gap without."], "caution": "Some of these results are doubtful; see the notes after them.", "values": {"electron_frohlich_coupling": 0.763, "electron_polaron_binding_meV": 23, "electron_polaron_mass_m_e": 0.43, "hole_frohlich_coupling": 0.73, "hole_polaron_binding_meV": 22, "hole_polaron_mass_m_e": 0.56, "mean_longitudinal_polar_phonon_meV": 30}, "structure": {"cell": {"a": 4.494, "c": 7.31}, "sites": [["Ca", "1a", 0, 0, 0], ["Mg", "1b", "1/3", "2/3", 0.3447], ["Mg", "1c", "2/3", "1/3", 0.6075], ["Sb", "1b", "1/3", "2/3", 0.7442], ["As", "1c", "2/3", "1/3", 0.2387]], "relaxed_in": "r²SCAN+rVV10", "starting_structure": "a calculated one from the Open Quantum Materials Database"}, "ground_state": {"method": "r²SCAN+rVV10", "program": "dft", "energy_above_hull_meV_per_atom": 24, "magnetic_order": "none"}, "notes_on_the_results": {"notes": ["ε∞ is 8.40 and ε₀ is 14.5, and 1/ε∞ − 1/ε₀, as a mean over directions, is 0.0499. The longitudinal polar modes that screen most lie between 22 and 35 meV.", "Electrons, at M: the conductivity mass is 0.36, and α uses ⟨√m⟩² = 0.51. Summed over the polar modes, α is 0.76, and with a mean phonon of 30 meV the length √(ħ/2mω) is 15.7 Å. The polaron is bound by 23.3 meV, and its mass is 0.43. With the band's anisotropy, the coupling is taken to add to the polaron's mass as α = 1.08 would in a round band. By direction and band, the masses run from about 0.15 to 2.3 or more, so one mass stands for them only roughly.", "Holes, at Γ: the conductivity mass is 0.49, and α uses ⟨√m⟩² = 0.47, over 2 bands. Summed over the polar modes, α is 0.73, and with a mean phonon of 30 meV the length √(ħ/2mω) is 16.4 Å. The polaron is bound by 22.3 meV, and its mass is 0.56. With the band's anisotropy, the coupling is taken to add to the polaron's mass as α = 0.81 would in a round band. By direction and band, the masses run from about 0.13 to 1.5 or more, so one mass stands for them only roughly.", "With so narrow a calculated gap, ε∞ and a light band's mass can be far off, and the polarons' values with them."]}, "run_times": {"this_property": ["r²SCAN+rVV10 finite-difference Γ-point phonons with their ground state (5 atoms, 144 k-points): 20 s on 16 vCPUs (AMD EPYC).", "r²SCAN DFPT permittivity and Born charges with their ground state (5 atoms, 144 k-points, 405-point k-mesh for the density and further k-points of its own for the field's response): 63 s on 4 vCPUs (AMD EPYC).", "r²SCAN+rVV10 single point with band energies, 2 runs (5 atoms, 100 k-points): 10 s (bands at 98 k-points) and 10 s (bands at 56 k-points) on 4 vCPUs (AMD EPYC).", "Together these used 11 vCPU-minutes."]}}